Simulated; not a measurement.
{"material": "amorphous Ge₅₀Zn₄₀Al₁₀ oxide", "nominal_atomic_percent": {"Al": 3.92, "Ge": 19.61, "O": 60.78, "Zn": 15.69}, "how_its_cells_were_made": "The learned potential PET-MAD-S 1.6 cooled 6 melts of about 102 atoms (starting temperature 2900 to 3600 K) at 64 to 80 K/ps, with its pressure corrected to DFT's, to 45% of their starting temperature, and then to 300 K in a few ps. VASP, in r²SCAN+rVV10 without spin, then relaxed each glass's atoms and volume at 0 K. Springs kept the hot anions from pairing. So fast a quench leaves more disorder than a real glass has, and the composition may really crystallise or unmix.", "cell": "Number 1 of 6. One cell's values scatter about the glass's.", "atoms_in_the_cell": {"Al": 4, "Ge": 20, "O": 62, "Zn": 16}, "structure": {"method": "A learned potential's quench, last relaxed in r²SCAN+rVV10 by our DFT code.", "cubic_cell_side_angstrom": 10.846, "positions_angstrom": {"Al": [[4.64, 5.22, 6.99], [8.9, 10.23, 4.54], [7.87, 3.5, 7.5], [9.18, 8.2, 8.88]], "Ge": [[9.89, 2.69, 9.17], [2.68, 6.56, 5.21], [5.78, 6.55, 1.21], [5.77, 7.82, 8.95], [9.42, 4.33, 3.38], [1.13, 6.78, 8.92], [6.87, 4.07, 0.98], [4.15, 2.14, 0.04], [0.22, 8.11, 0.65], [2.67, 6.08, 2.04], [3.04, 0.84, 5.95], [9.13, 6.5, 1.66], [4.7, 1.02, 3.18], [1.65, 3.35, 3.35], [0.86, 0.55, 3.9], [7.2, 5.56, 5.45], [5.37, 9.44, 1.26], [3.37, 8.72, 7.12], [9.22, 2.14, 1.21], [4.79, 2.09, 7.87]], "O": [[9.86, 8.23, 2.03], [0.97, 9.73, 0.86], [1.7, 4.53, 1.92], [0.23, 3.88, 4.37], [9.92, 6.02, 3.23], [9.59, 0.48, 1.11], [3.35, 6.03, 3.67], [7.21, 7.28, 5.15], [7.5, 7.18, 1.74], [1.63, 7.46, 2.06], [4.0, 1.63, 1.68], [4.64, 9.04, 8.28], [1.59, 7.75, 10.28], [6.58, 5.5, 10.75], [4.46, 3.89, 8.16], [3.69, 9.73, 0.81], [5.94, 4.92, 2.33], [5.23, 7.89, 2.31], [4.78, 0.8, 6.53], [9.02, 2.37, 6.75], [10.36, 6.97, 8.29], [6.74, 10.0, 0.42], [10.42, 2.93, 0.06], [8.52, 3.72, 9.1], [10.02, 0.69, 4.42], [7.52, 2.45, 0.83], [1.94, 7.77, 7.65], [2.56, 2.66, 10.36], [5.49, 5.03, 5.46], [3.93, 7.7, 5.8], [1.33, 10.61, 9.13], [1.23, 1.77, 2.67], [5.26, 3.47, 0.11], [8.54, 4.73, 1.64], [9.53, 9.36, 7.6], [9.5, 2.68, 2.84], [2.94, 2.12, 7.32], [3.16, 3.35, 4.13], [8.06, 4.37, 4.5], [5.01, 6.35, 8.32], [10.38, 6.39, 0.38], [7.63, 5.17, 7.07], [5.35, 10.31, 2.85], [9.71, 8.76, 5.11], [1.34, 1.37, 5.45], [1.76, 5.18, 9.24], [2.5, 10.1, 6.56], [4.66, 1.23, 9.43], [2.93, 5.28, 6.43], [9.47, 0.99, 9.15], [1.26, 9.73, 3.69], [1.08, 7.16, 5.18], [5.45, 7.8, 10.65], [7.91, 9.76, 3.24], [7.42, 8.02, 8.4], [5.78, 2.13, 3.99], [3.94, 5.93, 0.84], [0.53, 2.91, 8.25], [3.37, 0.54, 4.22], [6.47, 2.43, 7.3], [7.77, 10.63, 5.9], [9.7, 8.85, 10.39]], "Zn": [[2.09, 3.98, 7.68], [4.74, 5.01, 9.86], [8.04, 8.58, 6.4], [8.4, 9.78, 1.36], [4.92, 4.04, 3.78], [0.03, 7.95, 3.71], [6.51, 1.24, 5.61], [6.86, 8.21, 3.46], [10.48, 2.41, 5.62], [2.45, 9.64, 10.24], [0.16, 8.39, 6.57], [2.39, 9.45, 2.2], [8.92, 0.41, 7.42], [1.82, 1.5, 8.89], [10.6, 10.7, 10.33], [1.25, 4.04, 0.01]]}}, "density": {"method": "The volume that VASP's r²SCAN+rVV10 gave after the learned potential's quench.", "known_error": "It was 4% from the measured density (root mean square) in 45 oxide glasses and dense films.", "g_per_cm3": 4.68}, "thermal_conductivity": {"method": "Calculated by the harmonic theory of Allen and Feldman, in r²SCAN+rVV10 without spin, by our plane-wave PAW DFT code. That relaxed the cell's atoms again at its volume, to 0.003 eV/Å, and found its force constants by perturbation theory, at 500 eV and Γ. They were interpolated to 4×4×4 wavevectors, with the long-ranged forces of the Born charges. A mode's diffusivity sums its couplings to the others by the heat flux, and we gave that sum's delta function a Gaussian's standard deviation of 1.1 meV, which is four spacings of the lower half of the modes. The modes have Bose–Einstein statistics, and the structure is frozen at every temperature. Anharmonicity, the long free paths of sound waves, any electrons' heat and a film's interfaces are left out.", "known_error": "It usually reads low, and it failed its check on films. For about 55 bulk oxide glasses at room temperature, it gave a median 0.8 of the measured value, and 0.65 to 1.1 for eight in ten. About a quarter of those were measured as diffusivities, which we multiplied by our own heat capacities. For 19 oxide and nitride films the median was 0.8 too, but that range was 0.5 to 1.6, and it predicted the changes between one laboratory's films no better than assuming none. In–Zn and In–Ga–Zn oxides read 0.45 to 0.75, and no oxide of Hf or Zr could be checked. Other temperatures are nearly unchecked, and the cold values can be much lower still, as Si₃N₄'s was at 100 K.", "at_300_k_w_per_m_k": 0.74, "along_x_y_and_z_at_300_k_w_per_m_k": [0.77, 0.698, 0.752], "by_temperature_w_per_m_k": {"100 K": 0.422, "150 K": 0.553, "200 K": 0.639, "250 K": 0.698, "300 K": 0.74, "400 K": 0.795, "500 K": 0.826, "600 K": 0.845}}, "dielectric_response": {"method": "Perturbation theory in r²SCAN+rVV10 by our DFT code, on a shifted 2×2×2 mesh, with the ions' part from the harmonic modes at Γ. One soft mode can dominate that part in a cell.", "known_error": "These weren't themselves checked against measurements. In 356 oxide cells both constants were a median 2% above those of a method in VASP, whose static constant erred by about 25% against measured oxides. That one was 1.6 to 1.8 times too high for five of nine films with much La or Zr, and only 0.4 to 0.6 of the four highest measured constants, those of Nb₂O₅, SrTa₂O₆, LaLuO₃ and a bismuth borate.", "electronic_dielectric_constant": 3.34, "static_dielectric_constant": 10.4, "mean_born_charges_e": {"Al": 2.71, "Ge": 3.44, "O": -1.84, "Zn": 2.16}}, "run_times": ["r²SCAN+rVV10 relaxation, perturbation theory with a field and Allen–Feldman sums in our DFT code (102 atoms): 555 s on 16 vCPUs (AMD EPYC)."]}